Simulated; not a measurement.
{"formula": "Bi2Mo2O9", "space_group": "P2_1/c", "property": "the electronic and static permittivities, Born charges and optical vibrations at Γ", "method": {"name": "the dielectric response, starting from the crystal as relaxed in revPBE", "program": "our DFT code", "run_in": "revPBE", "as_run": ["Our DFT code calculated the response to a field and the vibrations at Γ by perturbation theory in revPBE, for the relaxed crystal."], "by_quantity": ["birefringence: revPBE, of the electrons alone, at long wavelengths; in size", "refractive index: revPBE, of the electrons alone, at long wavelengths"], "in_general": "Perturbation theory gives the electronic permittivity and, except in most magnets, the Born charges. Where it can't take the ground state's functional, another stands in. Harmonic vibrations give the ions' part. Against measurements, r²SCAN's electronic permittivity was typically 5% off (HSE06's 2%), at worst 31% high or 66% low, and the top frequency 3%. Across 120 crystals, r²SCAN's static permittivity was typically 4% off below 20, and 21% above. Our DFT code gives the electrons' response and force constants. A repeat uses VASP. Our own scripts take slopes where runs give only forces or Berry phases, impose symmetry and sum rules, find the modes, and apply Gonze and Lee's formulas."}, "notes": ["Our DFT code calculated the response to a field and the vibrations at Γ by perturbation theory in revPBE, for the relaxed crystal."], "caution": "Some of these results are doubtful; see the notes after them.", "structure": {"cell": {"a": 12.307, "b": 11.142, "c": 17.489, "beta": 134.79}, "sites": [["Bi", "4e", -0.0006, 0.1284, 0.2395], ["Bi", "4e", 0.3443, 0.605, 0.2543], ["Bi", "4e", 0.337, 0.6348, 0.61], ["Bi", "4e", 0.3708, 0.1198, 0.5998], ["Mo", "4e", 0.0052, 0.6266, 0.9221], ["Mo", "4e", 0.0145, 0.6274, 0.5957], ["Mo", "4e", 0.3255, 0.6222, 0.9201], ["Mo", "4e", 0.3376, 0.1299, 0.9239], ["O", "4e", 0.0695, 0.2456, 0.6718], ["O", "4e", 0.071, 0.5091, 0.8956], ["O", "4e", 0.0755, 0.0037, 0.8989], ["O", "4e", 0.0967, 0.7416, 0.6959], ["O", "4e", 0.1296, 0.1964, 0.0277], ["O", "4e", 0.1489, 0.0646, 0.6002], ["O", "4e", 0.1658, 0.5702, 0.6091], ["O", "4e", 0.1715, 0.6813, 0.0583], ["O", "4e", 0.2095, 0.5119, 0.819], ["O", "4e", 0.2142, 0.2506, 0.8925], ["O", "4e", 0.2196, 0.7466, 0.9055], ["O", "4e", 0.2322, 0.0067, 0.8327], ["O", "4e", 0.419, 0.5528, 0.0456], ["O", "4e", 0.4418, 0.0791, 0.0602], ["O", "4e", 0.4564, 0.6752, 0.9126], ["O", "4e", 0.4566, 0.1772, 0.9086], ["O", "4e", 0.4585, 0.7399, 0.7571], ["O", "4e", 0.4776, 0.0148, 0.7469]], "relaxed_in": "revPBE", "starting_structure": "a measured one from the Crystallography Open Database"}, "values": {"electronic_permittivity": 4.85, "static_permittivity": null, "refractive_index": 2.201, "birefringence": 0.031, "lowest_optical_vibration_at_Γ_in_cm⁻¹": 24, "highest_vibration_at_Γ_without_the_longitudinal_shift_in_cm⁻¹": 913, "highest_vibration_at_Γ_with_the_longitudinal_shift_in_cm⁻¹": 916}, "notes_on_the_results": {"notes": ["Electronic permittivity ε∞, with the ions held: 4.92 along b, and from 4.78 to 4.84 in the plane of a and c, with a mean of 4.85. Well below the gap and above the vibrations, the mean gives a refractive index of 2.201, and the birefringence is 0.031.", "Born charges in e, as means over directions, with their range over an element's sites: Bi +4.63 to +6.07, Mo +4.47 to +4.86, O −2.57 to −1.44.", "The static permittivity is too unsure to count as a result. A polar vibration, at 49 cm⁻¹, is too near zero to tell whether the crystal would distort, since for such a vibration a real frequency under 60 cm⁻¹ can't be told from an imaginary one. As calculated, the static permittivity would be 48.3 along b, and from 35.7 to 36.7 in the plane of a and c, with a mean of 40.2. The lowest vibration that adds 0.1 or more is at 24 cm⁻¹ (kinetic energy 72% Bi, 15% Mo and 13% O). The polar vibrations' mean frequency, weighted by what each adds and taken over inverse squares, is only roughly 55 cm⁻¹.", "Optical vibrations at Γ, without the longitudinal shift, run from 24 to 913 cm⁻¹, and number 309. The lowest one's kinetic energy is 72% Bi, 15% Mo and 13% O, and the highest one's 88% O and 12% Mo. With the field that a long polar wave brings, the highest frequency in any direction is 916 cm⁻¹."], "on_the_method": {"caveats": ["The static permittivity is too unsure to count as a result. A polar vibration, at 49 cm⁻¹, is too near zero to tell whether the crystal would distort, since for such a vibration a real frequency under 60 cm⁻¹ can't be told from an imaginary one."]}}, "run_times": {"this_calculation": ["Our DFT code, revPBE DFPT Γ-point phonons, permittivity and Born charges with their ground state (104 atoms, 8 k-points, further k-points of its own for the field's response): 27 min on 16 vCPUs (AMD EPYC)."]}}